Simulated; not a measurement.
{"formula": "Co(BF4)F", "space_group": "C2/c", "property": "lattice thermal conductivity", "of": {"temperature_K": 600}, "method": {"name": "the phonons' Boltzmann equation with three-phonon, four-phonon and isotope scattering but none by spins, and wave-like tunnelling between branches, on forces from r²SCAN+U", "program": "The DFT code, phono3py 4.13 and FourPhonon 1.3, with our own scripts for the force constants", "known_error": "In our tests near 300 K, some in PBEsol, crystals that were too anharmonic for this method or had imaginary modes came out at 0.3 to 4 times the measured value."}, "notes": ["The crystal is taken as perfectly ordered, and any mixing of its elements on one kind of site, as in a solid solution, would usually lower the conductivity, and greatly if their masses differ widely.", "The forces are those of the antiferromagnetic state that was calculated, at 0 K. Heat that the spins carry is left out, and so is their scattering of phonons. That scattering would lower the lattice's part, above all where the spins are disordered. In our test at 300 K, MnF₂, MnO and MnTe, and NiO and Fe₂O₃ with a U, came out at 0.7 to 1.4 times their measured conductivities, but Cr₂O₃ at 3.4 times.", "An element's sites are numbered in the order in which the structure lists them.", "Wavevectors q are in the reciprocal axes of the conventional cell.", "The remaining notes are on the crystal's structure and ground state.", "In our tests on five chlorides and bromides, the gap in r²SCAN with a U was up to 1.5 eV too narrow. We have tested no fluoride, whose gap may be several eV too narrow.", "r²SCAN+U can choose the wrong magnetic order, or give one to a crystal that really has none."], "caution": "Some of these results are doubtful; see the notes after them.", "values": {"conductivity_W_per_m_K": null}, "structure": {"cell": {"a": 6.788, "b": 8.25, "c": 7.151, "beta": 116.93}, "sites": [["Co", "4a", 0, 0, 0], ["B", "4e", 0, 0.3279, 0.25], ["F", "4e", 0, 0.9159, 0.25], ["F", "8f", 0.0903, 0.2302, 0.1478], ["F", "8f", 0.1658, 0.4259, 0.3982]], "relaxed_in": "r²SCAN+U (U = 2.3 eV on Co)", "starting_structure": "a guess, made by putting other elements into another crystal's structure, and relaxing or resizing it with learned potentials"}, "ground_state": {"method": "r²SCAN+U", "program": "dft", "energy_above_hull_meV_per_atom": 0, "magnetic_order": "antiferromagnetic"}, "notes_on_the_results": {"notes": ["The conductivity isn't settled, since at 600 K the calculated widths of its phonons are on average 35.6% of their frequencies, counting none as over 100%, and we trust this perturbation theory only up to 8%. Without four-phonon scattering, whose calculated rates are unsure once they are so high, the mean width would be 9.9%. The fitted force constants give no imaginary phonon.", "The solution itself came to 1.05 W/(m K), as a mean over directions. That and the figures below may be far off, and count as no values. In our tests, crystals that were too anharmonic mostly came out at 0.4 to 0.9 times their measured conductivities, but CuI at 4 times. The force constants were fitted to the forces in 50 randomly displaced supercells, with Born charges found by perturbation theory with PBEsol+U, on the crystal as relaxed in that, with a U of 3.32 eV on Co.", "By direction, the solution came to 0.97 W/(m K) along a, 0.96 along b and 1.24 along c, and its principal values are 0.93, 0.96 and 1.25. The lowest lies 8° from the normal to b and c.", "The heat capacity is 2.90 MJ/(m³ K). In displacements as large as classical thermal motion's, the cubic forces are 24% of the harmonic ones. The strongest bonds set that figure, which says little of a loosely held atom. Over all the modes, most of which carry little heat, the phonons' widths are on average 35.6% of their frequencies, and would be 9.9% without four-phonon scattering. Four-phonon collisions make 44% of the scattering of those that carry the heat.", "Half of the heat is carried by phonons below 285 cm⁻¹, and nine tenths below 510, in a spectrum that reaches 1143 and whose widest gap runs from 789 to 1005. Half is carried by free paths of over 0.35 nm, in modes that hold 3.8% of the heat capacity. Half is carried by phonons that are faster than 2.4 km/s, and half by those that live longer than 0.13 ps. These medians follow whichever modes still carry the heat, so more scattering can raise them.", "By frequency, in steps of 100 cm⁻¹ from zero, the shares of the heat are 18, 17, 20, 30, 4 and 9%, with 3% above 600. By branch, counted from the lowest at each wavevector, the first 6 carry 4, 4, 1, 6, 1 and 0%, and the other 36 together 84%.", "These are the 8 modes with the largest shares of the heat on this mesh of 490 wavevectors, each with its number of equivalent wavevectors, its frequency, speed and lifetime, and their joint share: branch 4 at q = (1/7, 0, −1/7), ×2, 36 cm⁻¹, 4.7 km/s, 1.4 ps, 3.8%; branch 2 at q = (1/7, 0, −1/7), ×2, 18 cm⁻¹, 2.9 km/s, 0.80 ps, 0.9%; branch 1 at q = (1/7, 0, 0), ×2, 15 cm⁻¹, 2.0 km/s, 1.4 ps, 0.8%; branch 1 at q = (0, 0, 1/7), ×2, 10 cm⁻¹, 2.2 km/s, 1.2 ps, 0.7%; branch 2 at q = (1/7, 0, 1/7), ×2, 35 cm⁻¹, 3.1 km/s, 0.62 ps, 0.6%; branch 24 at q = (5/7, 1/5, −2/7), ×4, 374 cm⁻¹, 4.1 km/s, 0.15 ps, 0.4%; branch 24 at q = (2/7, 3/5, 2/7), ×4, 374 cm⁻¹, 4.0 km/s, 0.14 ps, 0.4%; branch 24 at q = (3/7, 2/5, 2/7), ×4, 374 cm⁻¹, 4.0 km/s, 0.15 ps, 0.4%. The modes nearest Γ also stand for the longer waves that the mesh misses, so their shares, and those of the lowest frequencies, depend on the mesh. The four-phonon rates are sampled at random, so the lifetime and share of a mode that is scattered mostly that way can be far off.", "It would be 40% higher without four-phonon scattering, the same with one isotope of each element, and 1% lower by relaxation times, which treat every collision as resisting the flow. Tunnelling between modes gives 87% of it, or 0.91 W/(m K), which is left out of the shares of the heat above. In grains of 100 nm, whose walls scatter every phonon, it is 1.04 W/(m K), or 99% as much. That includes 0.91 W/(m K) of tunnelling, which was calculated again with the walls' scattering added to the modes' widths. Of the heat in those grains, tunnelling aside, half is carried below 285 cm⁻¹ and nine tenths below 511, and the lowest three branches carry 9%. With tunnelling, the conductivity within such a grain is 0.96 W/(m K) along a, 0.96 along b and 1.24 along c. Tunnelling isn't calculated again for the mean values without four-phonon scattering and with one isotope of each element, but is held at 0.91 W/(m K).", "By the fitted force constants, the lowest optical mode at Γ is 29 cm⁻¹, with 98% of its kinetic energy on F (72% on F3 and 23% on F2); and the lowest mode of the waves that double the cell, at q = (1/2, 1/2, 1/2), is 32 cm⁻¹, with 88% of its kinetic energy on F (58% on F3 and 28% on F2) and 11% on Co. Under 40 cm⁻¹ the fit can be off by tens of cm⁻¹, and can hide a weak instability. A mode can be low because its atoms are heavy, so these shares needn't show which atom is held most loosely.", "At 600 K its phonons are strongly damped. Heat then also shifts their frequencies, which is left out, and can change the value by a third or more. The widths and the four-phonon share may be too high, and the conductivity too low, since the crystal has stiff bonds, with phonons up to 1143 cm⁻¹, and where such bonds swing, as in a molecular ion, this method can overstate four-phonon scattering.", "A separate calculation of its harmonic spectrum, by frozen waves, found no imaginary mode at its own wavevectors."]}, "run_times": {"this_property": ["Drawing of randomly displaced supercells: 3 s on 4 vCPUs (AMD EPYC).", "r²SCAN+U single point, 54 runs (spin-polarised): from 52 s (84 atoms, 4 k-points) to 11 min (140 atoms, 6 k-points) on 16 vCPUs (AMD EPYC), summing to 2.4 h.", "PBEsol+U single point, 2 runs (28 atoms, 32 k-points, spin-polarised): 19 to 23 s each on 4 vCPUs (AMD EPYC).", "PBEsol+U single point (28 atoms, 120 k-points, spin-polarised): 19 s on 16 vCPUs (AMD EPYC).", "PBEsol+U search for the lowest filling of the orbitals (28 atoms, 8 k-points, spin-polarised, light settings): 1.9 min on 4 vCPUs (AMD EPYC).", "PBEsol+U relaxation (28 atoms, 32 k-points, spin-polarised, 7 steps): 44 s on 16 vCPUs (AMD EPYC).", "PBEsol+U single point with band energies, 2 runs (28 atoms, 120 k-points, spin-polarised): 26 s (bands at 39 k-points) and 31 s (bands at 75 k-points) on 16 vCPUs (AMD EPYC).", "PBEsol+U DFPT permittivity and Born charges with their ground state (28 atoms, 32 k-points, further k-points of its own for the field's response, spin-polarised): 3.0 min on 16 vCPUs (AMD EPYC).", "phono3py and FourPhonon, phonon Boltzmann transport with three-phonon scattering and randomly sampled four-phonon processes, after a fit of force constants to given forces (14 atoms, 490 three-phonon q-points): 6.7 min on 16 vCPUs (AMD EPYC).", "Together these used 41 vCPU-hours."]}}